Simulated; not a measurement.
{"formula": "HfTaAl2", "space_group": "P4/mmm", "property": "electric field gradients and quadrupole couplings", "method": {"name": "r²SCAN", "program": "dft", "known_error": "In our tests on 74 crystals, 83 quadrupole couplings of various elements lay typically 10% from the measured ones, and within 25% four times in five, though small ones can be far off."}, "notes": ["The gradients are for atoms at rest. Vzz is the tensor's principal value of largest size. A coupling is the size of eQVzz/h, for the isotope's tabulated quadrupole moment Q (Stone, IAEA, INDC(NDS)-0833, 2021).", "Spin–orbit coupling is left out, which can move the gradients at and beside Hf and Ta. In our tests it moved some heavy elements' by next to nothing, and Bi's in Bi₂Se₃ by over half."], "caution": "Some of these results are doubtful; see the notes after them.", "values": {"sites": {"Hf": {"Vzz_1e21_V_per_m2": 14.8, "asymmetry": 0.0, "isotope": "177Hf", "quadrupole_coupling_size_MHz": 1207, "highest_NQR_line_MHz": 259}, "Ta": {"Vzz_1e21_V_per_m2": 14.0, "asymmetry": 0.0, "isotope": "181Ta", "quadrupole_coupling_size_MHz": 1076, "highest_NQR_line_MHz": 231}, "Al": {"Vzz_1e21_V_per_m2": -2.68, "asymmetry": 0.04, "Vzz_axis": "along c", "isotope": "27Al", "quadrupole_coupling_size_MHz": 9.49, "highest_NQR_line_MHz": 2.84}}}, "structure": {"cell": {"a": 4.11, "c": 4.143}, "sites": [["Hf", "1a", 0, 0, 0], ["Ta", "1c", 0.5, 0.5, 0], ["Al", "2e", 0, 0.5, 0.5]], "relaxed_in": "r²SCAN", "starting_structure": "a calculated one from the Alexandria database"}, "ground_state": {"method": "r²SCAN", "program": "dft", "energy_above_hull_meV_per_atom": 106, "magnetic_order": "none"}, "notes_on_the_results": {"notes": ["By Löwdin's projections, Al's p orbital along the axis of Vzz holds 0.91 electrons, and the two across it 0.72 each on average. These counts move charge from anions to cations, so they compare only between sites with like neighbours, and to about 0.03 electron. In our tests an imbalance of under 0.2 electron followed the gradient poorly.", "At Hf and Ta, a coarser mesh of k-points may change the gradient by up to a quarter, or by 0.04 × 10²¹ V/m² where it is small."]}, "run_times": {"this_property": ["r²SCAN single point with electric field gradients (4 atoms, 13,718 k-points): 23 s on 16 vCPUs (Intel Xeon).", "r²SCAN single point with electric field gradients (4 atoms, 5,488 k-points): 33 s on 4 vCPUs (Intel Xeon).", "r²SCAN single point (4 atoms, 2,816 k-points): 27 s on 4 vCPUs (Intel Xeon).", "Together these used 10 vCPU-minutes."]}}